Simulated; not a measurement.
{"material": "HfNi₂Si₂ on Ge(111)", "family": "metallic compounds on silicon and germanium", "design": {"semiconductor": "Ge", "face": "(111)", "contact": "HfNi2Si2"}, "name": "HfNi₂Si₂ on Ge(111)", "semiconductor": "Ge", "semiconductor_face": "(111)", "contact": "HfNi2Si2", "contact_structure": "relaxed from COD 1539240", "contact_space_group": "I4/mmm", "spin": "none, so any magnetic order is left out", "terminating_element": null, "segregated_element": null, "method": "Periodic cells of alternating semiconductor and contact, each with two interfaces and its own orientation of the contact, which takes the strain. The learned potential PET-MAD chose each cell's endings and arrangement. Our DFT code then relaxed all but the semiconductor's middle in r²SCAN (PAW, 480 eV). A barrier joins r²SCAN's Fermi level to the bulk's HSE06 band edges through the electrostatic potential in that middle, with spin–orbit coupling in the valence edge. It and the interface energy are means of the cell's two interfaces. The interface energy is against the bulk semiconductor and the strained contact, whose strain energy is the learned potential's, at the chemical potentials given, which are in the middle of any range that is left free, and against the pure element for any added atoms. That with no reservoir has each cell at the potentials that favour it least, of those that the two crystals allow. A relaxation has settled once its forces are under 0.12 eV/Å and the next step promises under 0.03 eV, or once they are under 0.35 eV/Å and two steps have gained under 0.03 eV.", "check_against_measurements": {"summary": "This method failed its comparison with measurements on such contacts. Against published barriers of 12 compound contacts on Si and Ge, half of them sputtered nitrides and most with one reading, it was 0.30 eV off (root mean square). The difference between two contacts was 0.36 eV off, which is worse than the 0.26 eV of predicting none, and had the right sign in only 7 of 18 pairs that differ by 0.2 eV or more. Three of the nitrides, including the worst miss, had an amorphous layer at the interface, which the calculation lacks, but it fails without them too. SiGe and interface energies are unchecked. So these values are this method's, and aren't known to be a real contact's.", "properties": {}}, "known_limit": "In the comparison with measurements, six of the seven contacts on Ge whose electron barriers were calculated under 0.35 eV measure 0.49 to 0.60 eV. So a low calculated electron barrier on Ge, or a high one for holes, is probably not a real contact's.", "notes": ["every interface is clean and at 0 K; the search lets the outer 3 to 4 Å of each crystal mix, which for a reactive metal can take up most or all of the contact, as that may be only 11 Å thick", "the search is short and can miss the lowest arrangement, and the barriers have no image lowering or band bending", "the k-mesh is shifted to leave out the zone's centre, so states at a band's very edge aren't sampled; a negative barrier means that the Fermi level lies in the band, and its size is rough", "VASP supplied the band edges' small steps from the k-mesh to the true extrema, and the spin–orbit shift"], "caution": "Some of these results are doubtful; see the notes after them.", "electron_barrier_eV": 0.64, "hole_barrier_eV": 0.01, "hse06_band_gap_eV": 0.65, "interface_energy_J_per_m2": 1.11, "interface_energy_with_no_reservoir_J_per_m2": 1.77, "values_are": "means over the cells", "cells_without_a_result": 0, "barrier_standard_error_eV": 0.1, "barrier_standard_error_is": "from the 0.14 eV by which such a contact's cells usually scatter", "chemical_potentials_against_the_elements_eV": {"Ge": 0.0, "Hf": -1.29, "Ni": -0.65, "Si": -0.65}, "cells": [{"contact_face": "(101)", "contact_strains_percent": [2.9, -1.2], "area_angstrom2": 97.6, "formula": "Ge106Hf20Ni41Si30", "electron_barrier_eV": 0.66, "hole_barrier_eV": -0.01, "interface_energy_J_per_m2": 1.1, "k_mesh": [4, 4, 1], "largest_force_eV_per_angstrom": 0.059, "relaxation_settled": true, "thickest_mixed_layer_angstrom": 1.2, "contact_atoms": 91, "contact_atoms_over_3.6_angstrom_from_the_semiconductors": 60, "structure_from_the_learned_potential": {"lattice_angstrom": [[-2.007, 10.427, 0.0], [-8.027, -6.951, 0.0], [-1.58, -3.068, 36.811]], "species": ["Si", "Si", "Si", "Si", "Si", "Si", "Si", "Si", "Si", "Si", "Ni", "Ni", "Ni", "Ni", "Ni", "Hf", "Hf", "Hf", "Hf", "Hf", "Ni", "Ni", "Ni", "Ni", "Ni", "Ge", "Ge", "Ge", "Ge", "Ge", "Ge", "Ge", "Ge", "Ge", "Ge", "Ge", "Ni", "Ge", "Ge", "Ge", "Ge", "Ge", "Ge", "Ge", "Ge", "Ge", "Ge", "Ge", "Ge", "Ge", "Ge", "Ge", "Ge", "Ge", "Ge", "Ge", "Ge", "Ge", "Ge", "Ge", "Ge", "Ge", "Ge", "Ge", "Ge", "Ge", "Ge", "Ge", "Ge", "Ge", "Ge", "Ge", "Ge", "Ge", "Ge", "Ge", "Ge", "Ge", "Ge", "Ge", "Ge", "Ge", "Ge", "Ge", "Ge", "Ge", "Ge", "Ge", "Ge", "Ge", "Ge", "Ge", "Ge", "Ge", "Ge", "Ge", "Ge", "Ge", "Ge", "Ge", "Ge", "Ge", "Ge", "Ge", "Ge", "Ge", "Ge", "Ge", "Ge", "Ge", "Ge", "Ge", "Ge", "Ge", "Ge", "Ge", "Ge", "Ge", "Ge", "Ge", "Ge", "Ge", "Ge", "Ge", "Ge", "Ge", "Ge", "Ge", "Ge", "Ge", "Ge", "Ge", "Ni", "Ni", "Ni", "Ni", "Ni", "Hf", "Hf", "Hf", "Hf", "Hf", "Ni", "Ni", "Ni", "Ni", "Ni", "Si", "Si", "Si", "Si", "Si", "Si", "Si", "Si", "Si", "Si", "Ni", "Ni", "Ni", "Ni", "Ni", "Hf", "Hf", "Hf", "Hf", "Hf", "Ni", "Ni", "Ni", "Ni", "Ni", "Si", "Si", "Si", "Si", "Si", "Si", "Si", "Si", "Si", "Si", "Ni", "Ni", "Ni", "Ni", "Ni", "Hf", "Hf", "Hf", "Hf", "Hf", "Ni", "Ni", "Ni", "Ni", "Ni"], "cartesian_positions_angstrom": [[-2.712, 6.34, -15.444], [-6.341, 5.628, -15.442], [-7.158, 0.076, -15.421], [-3.504, 0.751, -15.425], [-7.942, -5.513, -15.418], [-3.128, 8.479, -14.604], [-4.772, -2.665, -14.596], [-8.361, -3.38, -14.572], [-3.895, 2.889, -14.581], [-7.557, 2.206, -14.552], [-5.95, 3.738, -14.192], [-6.804, -1.791, -14.159], [-2.364, 4.488, -14.147], [-3.186, -1.122, -14.158], [-9.58, 3.082, -14.071], [-4.606, 6.421, -13.453], [-6.23, -4.812, -13.386], [-5.395, 0.831, -13.409], [-9.048, 0.185, -13.358], [-1.757, 1.458, -13.342], [-3.234, 9.104, -12.442], [-4.038, 3.433, -12.395], [-8.463, -2.834, -12.379], [-4.852, -2.158, -12.396], [-7.653, 2.802, -12.342], [-6.097, 4.509, -11.984], [-6.924, -1.148, -11.903], [-2.5, 5.183, -11.889], [-3.25, -0.464, -11.843], [-7.715, -6.737, -11.574], [-2.061, 2.885, -11.023], [-3.336, 7.323, -11.031], [-6.633, -3.53, -11.007], [-7.804, 0.947, -10.924], [-5.959, 6.696, -10.921], [-5.482, 2.382, -10.813], [-5.21, 0.053, -10.83], [-8.0, -6.908, -8.878], [-4.04, -0.018, -8.769], [-6.052, -3.482, -8.593], [-2.006, 3.39, -8.611], [-3.95, 6.982, -8.62], [-8.009, 0.112, -8.566], [-5.968, 3.394, -8.569], [-1.997, 1.078, -7.827], [-8.042, 4.597, -7.837], [-4.004, -2.29, -7.818], [-8.059, -2.29, -7.814], [-3.981, 4.624, -7.817], [-1.99, 8.227, -7.782], [-5.949, 1.117, -7.689], [-8.027, -2.317, -5.325], [-2.007, 8.11, -5.325], [-6.02, 1.158, -5.325], [-8.027, 4.634, -5.325], [-2.007, 1.158, -5.325], [-4.013, 4.634, -5.325], [-4.013, -2.317, -5.325], [-6.02, -1.158, -4.506], [-8.027, 2.317, -4.506], [-4.013, 2.317, -4.506], [-6.02, 5.793, -4.506], [-8.027, -4.634, -4.506], [-2.007, 5.793, -4.506], [-2.007, -1.158, -4.506], [-6.02, -1.158, -2.048], [-8.027, 2.317, -2.048], [-4.013, 2.317, -2.048], [-6.02, 5.793, -2.048], [-8.027, -4.634, -2.048], [-2.007, 5.793, -2.048], [-2.007, -1.158, -2.048], [-4.013, 0.0, -1.229], [-6.02, 3.476, -1.229], [-2.007, 3.476, -1.229], [-4.013, 6.951, -1.229], [-6.02, -3.476, -1.229], [-8.027, 0.0, -1.229], [-2.007, 10.427, -1.229], [-4.013, 0.0, 1.229], [-6.02, 3.476, 1.229], [-2.007, 3.476, 1.229], [-4.013, 6.951, 1.229], [-6.02, -3.476, 1.229], [-8.027, 0.0, 1.229], [0.0, 0.0, 1.229], [-2.007, 1.158, 2.048], [-4.013, 4.634, 2.048], [-8.027, -2.317, 2.048], [-2.007, 8.11, 2.048], [-4.013, -2.317, 2.048], [-6.02, 1.158, 2.048], [-8.027, 4.634, 2.048], [-2.007, 1.158, 4.506], [-4.013, 4.634, 4.506], [-8.027, -2.317, 4.506], [-2.007, 8.11, 4.506], [-4.013, -2.317, 4.506], [-6.02, 1.158, 4.506], [-8.027, 4.634, 4.506], [-8.027, -4.634, 5.325], [-2.007, 5.793, 5.325], [-6.02, -1.158, 5.325], [-8.027, 2.317, 5.325], [-2.007, -1.158, 5.325], [-4.013, 2.317, 5.325], [-6.02, 5.793, 5.325], [-4.098, 2.401, 7.741], [-8.029, -4.723, 7.759], [-5.993, -1.162, 7.786], [-6.049, 5.73, 7.774], [-8.011, 2.382, 7.798], [-1.968, -1.105, 7.813], [-2.011, 5.778, 7.882], [-4.008, 0.105, 8.529], [-6.048, -3.525, 8.556], [-7.968, 0.058, 8.553], [-2.005, 3.361, 8.601], [-4.098, 6.985, 8.598], [-10.002, 3.446, 8.81], [-6.054, 3.498, 8.841], [-4.075, 0.946, 10.849], [-2.021, 7.658, 10.911], [-1.855, 2.436, 10.922], [-7.415, 0.372, 10.919], [-6.15, -4.06, 10.943], [-4.731, 6.977, 10.986], [-9.936, 3.227, 11.444], [-6.237, 3.601, 11.502], [-2.696, 4.601, 11.802], [-7.079, -1.955, 11.813], [-3.432, -1.256, 11.823], [-1.958, 0.523, 12.262], [-5.525, -0.232, 12.308], [-8.232, 4.544, 12.308], [-9.09, -0.844, 12.359], [-4.789, 5.22, 12.405], [-4.178, 2.483, 13.225], [-7.798, 1.821, 13.223], [-4.907, -3.2, 13.286], [-8.563, -3.848, 13.275], [-3.337, 7.999, 13.34], [-8.015, -6.771, 13.943], [-6.397, 4.355, 14.065], [-3.593, -0.519, 14.07], [-7.178, -1.229, 14.072], [-2.759, 5.072, 14.104], [-2.021, 1.048, 14.463], [-6.439, -5.223, 14.47], [-5.635, 0.371, 14.473], [-9.203, -0.326, 14.536], [-4.811, 5.904, 14.549], [-9.64, 1.829, 15.31], [-6.044, 2.493, 15.313], [-2.421, 3.179, 15.315], [-6.821, -3.093, 15.331], [-3.224, -2.378, 15.351], [-8.86, -2.215, 15.776], [-1.649, -0.786, 15.758], [-4.46, 4.039, 15.781], [-5.266, -1.498, 15.766], [-8.08, 3.385, 15.761], [-8.314, -5.164, 16.623], [-3.073, 6.67, 16.652], [-3.897, 1.098, 16.616], [-6.709, 5.95, 16.654], [-7.491, 0.415, 16.633], [-6.933, -2.54, 17.506], [-9.746, 2.335, 17.496], [-2.515, 3.722, 17.501], [-3.327, -1.834, 17.515], [-6.133, 3.031, 17.504], [-8.966, -1.667, 17.963], [-1.752, -0.278, 17.956], [-4.554, 4.588, 17.965], [-5.364, -0.976, 17.963], [-8.181, 3.891, 17.958], [-9.375, 0.468, 18.752], [-2.162, 1.854, 18.75], [-4.968, 6.722, 18.749], [-5.77, 1.159, 18.75], [-6.59, -4.406, 18.757], [-8.622, -3.535, 19.212], [-3.391, 8.28, 19.207], [-4.195, 2.717, 19.201], [-5.008, -2.85, 19.205], [-7.808, 2.024, 19.199], [-8.067, -6.481, 20.081], [-2.822, 5.355, 20.073], [-3.629, -0.221, 20.078], [-6.455, 4.654, 20.06], [-7.239, -0.922, 20.1], [-6.688, -3.867, 20.948], [-9.489, 0.968, 20.952], [-2.263, 2.371, 20.951], [-5.062, 7.236, 20.938], [-5.863, 1.683, 20.939]]}, "structure_relaxed_in_r2scan": {"lattice_angstrom": [[-2.007, 10.427, 0.0], [-8.027, -6.951, 0.0], [-1.557, -3.089, 36.8]], "species": ["Si", "Si", "Si", "Si", "Si", "Si", "Si", "Si", "Si", "Si", "Ni", "Ni", "Ni", "Ni", "Ni", "Hf", "Hf", "Hf", "Hf", "Hf", "Ni", "Ni", "Ni", "Ni", "Ni", "Ge", "Ge", "Ge", "Ge", "Ge", "Ge", "Ge", "Ge", "Ge", "Ge", "Ge", "Ni", "Ge", "Ge", "Ge", "Ge", "Ge", "Ge", "Ge", "Ge", "Ge", "Ge", "Ge", "Ge", "Ge", "Ge", "Ge", "Ge", "Ge", "Ge", "Ge", "Ge", "Ge", "Ge", "Ge", "Ge", "Ge", "Ge", "Ge", "Ge", "Ge", "Ge", "Ge", "Ge", "Ge", "Ge", "Ge", "Ge", "Ge", "Ge", "Ge", "Ge", "Ge", "Ge", "Ge", "Ge", "Ge", "Ge", "Ge", "Ge", "Ge", "Ge", "Ge", "Ge", "Ge", "Ge", "Ge", "Ge", "Ge", "Ge", "Ge", "Ge", "Ge", "Ge", "Ge", "Ge", "Ge", "Ge", "Ge", "Ge", "Ge", "Ge", "Ge", "Ge", "Ge", "Ge", "Ge", "Ge", "Ge", "Ge", "Ge", "Ge", "Ge", "Ge", "Ge", "Ge", "Ge", "Ge", "Ge", "Ge", "Ge", "Ge", "Ge", "Ge", "Ge", "Ge", "Ge", "Ni", "Ni", "Ni", "Ni", "Ni", "Hf", "Hf", "Hf", "Hf", "Hf", "Ni", "Ni", "Ni", "Ni", "Ni", "Si", "Si", "Si", "Si", "Si", "Si", "Si", "Si", "Si", "Si", "Ni", "Ni", "Ni", "Ni", "Ni", "Hf", "Hf", "Hf", "Hf", "Hf", "Ni", "Ni", "Ni", "Ni", "Ni", "Si", "Si", "Si", "Si", "Si", "Si", "Si", "Si", "Si", "Si", "Ni", "Ni", "Ni", "Ni", "Ni", "Hf", "Hf", "Hf", "Hf", "Hf", "Ni", "Ni", "Ni", "Ni", "Ni"], "cartesian_positions_angstrom": [[-2.731, 6.341, -15.435], [-6.365, 5.631, -15.433], [-7.175, 0.087, -15.414], [-3.533, 0.76, -15.424], [-7.96, -5.506, -15.415], [-3.143, 8.496, -14.594], [-4.791, -2.654, -14.581], [-8.383, -3.362, -14.58], [-3.932, 2.903, -14.579], [-7.574, 2.225, -14.541], [-5.977, 3.763, -14.16], [-6.831, -1.775, -14.152], [-2.397, 4.494, -14.127], [-3.205, -1.11, -14.135], [-9.595, 3.11, -14.017], [-4.62, 6.428, -13.466], [-6.244, -4.788, -13.387], [-5.415, 0.851, -13.396], [-9.077, 0.21, -13.351], [-1.793, 1.488, -13.351], [-3.259, 9.129, -12.429], [-4.059, 3.379, -12.368], [-8.455, -2.876, -12.382], [-4.872, -2.154, -12.384], [-7.675, 2.808, -12.321], [-6.108, 4.509, -11.948], [-6.96, -1.153, -11.915], [-2.504, 5.156, -11.885], [-3.277, -0.482, -11.823], [-7.738, -6.771, -11.525], [-2.047, 2.868, -11.011], [-3.28, 7.316, -11.04], [-6.569, -3.524, -10.995], [-7.818, 0.93, -10.909], [-5.888, 6.71, -10.939], [-5.536, 2.352, -10.79], [-5.223, 0.016, -10.793], [-7.986, -6.909, -8.864], [-4.014, -0.004, -8.748], [-6.041, -3.49, -8.577], [-1.996, 3.39, -8.606], [-3.956, 6.965, -8.624], [-7.991, 0.096, -8.547], [-5.957, 3.381, -8.549], [-1.982, 1.083, -7.821], [-8.018, 4.585, -7.834], [-4.0, -2.291, -7.821], [-8.042, -2.305, -7.814], [-3.97, 4.612, -7.816], [-1.988, 8.208, -7.792], [-5.937, 1.107, -7.682], [-8.027, -2.317, -5.325], [-2.007, 8.11, -5.325], [-6.02, 1.158, -5.325], [-8.027, 4.634, -5.325], [-2.007, 1.158, -5.325], [-4.013, 4.634, -5.325], [-4.013, -2.317, -5.325], [-6.02, -1.158, -4.506], [-8.027, 2.317, -4.506], [-4.013, 2.317, -4.506], [-6.02, 5.793, -4.506], [-8.027, -4.634, -4.506], [-2.007, 5.793, -4.506], [-2.007, -1.158, -4.506], [-6.02, -1.158, -2.048], [-8.027, 2.317, -2.048], [-4.013, 2.317, -2.048], [-6.02, 5.793, -2.048], [-8.027, -4.634, -2.048], [-2.007, 5.793, -2.048], [-2.007, -1.158, -2.048], [-4.013, 0.0, -1.229], [-6.02, 3.476, -1.229], [-2.007, 3.476, -1.229], [-4.013, 6.951, -1.229], [-6.02, -3.476, -1.229], [-8.027, 0.0, -1.229], [-2.007, 10.427, -1.229], [-4.013, 0.0, 1.229], [-6.02, 3.476, 1.229], [-2.007, 3.476, 1.229], [-4.013, 6.951, 1.229], [-6.02, -3.476, 1.229], [-8.027, 0.0, 1.229], [0.0, 0.0, 1.229], [-2.007, 1.158, 2.048], [-4.013, 4.634, 2.048], [-8.027, -2.317, 2.048], [-2.007, 8.11, 2.048], [-4.013, -2.317, 2.048], [-6.02, 1.158, 2.048], [-8.027, 4.634, 2.048], [-2.007, 1.158, 4.506], [-4.013, 4.634, 4.506], [-8.027, -2.317, 4.506], [-2.007, 8.11, 4.506], [-4.013, -2.317, 4.506], [-6.02, 1.158, 4.506], [-8.027, 4.634, 4.506], [-8.027, -4.634, 5.325], [-2.007, 5.793, 5.325], [-6.02, -1.158, 5.325], [-8.027, 2.317, 5.325], [-2.007, -1.158, 5.325], [-4.013, 2.317, 5.325], [-6.02, 5.793, 5.325], [-4.109, 2.403, 7.74], [-8.04, -4.702, 7.77], [-6.014, -1.158, 7.787], [-6.059, 5.748, 7.781], [-8.025, 2.379, 7.797], [-1.995, -1.093, 7.82], [-2.024, 5.784, 7.877], [-4.033, 0.112, 8.528], [-6.059, -3.509, 8.571], [-7.987, 0.053, 8.539], [-2.029, 3.372, 8.594], [-4.098, 6.997, 8.587], [-10.015, 3.444, 8.792], [-6.067, 3.502, 8.824], [-4.053, 0.972, 10.847], [-2.032, 7.673, 10.944], [-1.823, 2.446, 10.915], [-7.452, 0.389, 10.906], [-6.175, -4.059, 10.952], [-4.705, 6.981, 10.983], [-9.914, 3.269, 11.403], [-6.217, 3.591, 11.45], [-2.681, 4.606, 11.803], [-7.072, -1.94, 11.813], [-3.438, -1.253, 11.805], [-1.951, 0.513, 12.251], [-5.526, -0.226, 12.306], [-8.186, 4.536, 12.306], [-9.083, -0.842, 12.38], [-4.783, 5.195, 12.386], [-4.156, 2.466, 13.217], [-7.795, 1.796, 13.219], [-4.885, -3.208, 13.276], [-8.548, -3.862, 13.259], [-3.33, 7.994, 13.354], [-7.996, -6.778, 13.903], [-6.377, 4.326, 14.04], [-3.574, -0.537, 14.043], [-7.162, -1.23, 14.059], [-2.75, 5.077, 14.09], [-2.004, 1.033, 14.447], [-6.42, -5.231, 14.462], [-5.615, 0.362, 14.47], [-9.191, -0.33, 14.537], [-4.803, 5.894, 14.531], [-9.629, 1.834, 15.305], [-6.029, 2.484, 15.313], [-2.41, 3.173, 15.296], [-6.817, -3.09, 15.314], [-3.216, -2.378, 15.344], [-8.855, -2.209, 15.764], [-1.639, -0.782, 15.749], [-4.45, 4.044, 15.768], [-5.259, -1.499, 15.758], [-8.066, 3.391, 15.743], [-8.313, -5.17, 16.622], [-3.069, 6.671, 16.648], [-3.882, 1.088, 16.612], [-6.694, 5.957, 16.642], [-7.486, 0.407, 16.637], [-6.93, -2.548, 17.488], [-9.736, 2.33, 17.489], [-2.51, 3.715, 17.481], [-3.326, -1.843, 17.506], [-6.12, 3.023, 17.496], [-8.964, -1.675, 17.952], [-1.748, -0.293, 17.947], [-4.547, 4.579, 17.954], [-5.36, -0.99, 17.953], [-8.167, 3.881, 17.941], [-9.376, 0.471, 18.759], [-2.158, 1.855, 18.749], [-4.968, 6.723, 18.758], [-5.763, 1.162, 18.747], [-6.587, -4.404, 18.75], [-8.621, -3.53, 19.206], [-3.392, 8.28, 19.205], [-4.188, 2.717, 19.2], [-5.011, -2.856, 19.202], [-7.804, 2.022, 19.197], [-8.054, -6.489, 20.068], [-2.821, 5.342, 20.069], [-3.631, -0.226, 20.072], [-6.454, 4.635, 20.055], [-7.236, -0.923, 20.083], [-6.686, -3.892, 20.948], [-9.489, 0.947, 20.958], [-2.261, 2.36, 20.948], [-5.061, 7.22, 20.95], [-5.864, 1.668, 20.936]]}}, {"contact_face": "(101)", "contact_strains_percent": [2.9, -1.2], "area_angstrom2": 97.6, "formula": "Ge106Hf20Ni37Si30", "electron_barrier_eV": 0.62, "hole_barrier_eV": 0.03, "interface_energy_J_per_m2": 1.12, "k_mesh": [4, 4, 1], "largest_force_eV_per_angstrom": 0.065, "relaxation_settled": true, "thickest_mixed_layer_angstrom": 0.0, "contact_atoms": 87, "contact_atoms_over_3.6_angstrom_from_the_semiconductors": 57, "structure_from_the_learned_potential": {"lattice_angstrom": [[-2.007, 10.427, 0.0], [-8.027, -6.951, 0.0], [-2.027, -5.105, 36.658]], "species": ["Si", "Si", "Si", "Si", "Si", "Si", "Si", "Si", "Si", "Si", "Ni", "Ni", "Ni", "Ni", "Ni", "Hf", "Hf", "Hf", "Hf", "Hf", "Ni", "Ni", "Ni", "Ni", "Ge", "Ge", "Ge", "Ge", "Ge", "Ge", "Ge", "Ge", "Ge", "Ge", "Ge", "Ge", "Ge", "Ge", "Ge", "Ge", "Ge", "Ge", "Ge", "Ge", "Ge", "Ge", "Ge", "Ge", "Ge", "Ge", "Ge", "Ge", "Ge", "Ge", "Ge", "Ge", "Ge", "Ge", "Ge", "Ge", "Ge", "Ge", "Ge", "Ge", "Ge", "Ge", "Ge", "Ge", "Ge", "Ge", "Ge", "Ge", "Ge", "Ge", "Ge", "Ge", "Ge", "Ge", "Ge", "Ge", "Ge", "Ge", "Ge", "Ge", "Ge", "Ge", "Ge", "Ge", "Ge", "Ge", "Ge", "Ge", "Ge", "Ge", "Ge", "Ge", "Ge", "Ge", "Ge", "Ge", "Ge", "Ge", "Ge", "Ge", "Ge", "Ge", "Ge", "Ge", "Ge", "Ge", "Ge", "Ge", "Ge", "Ge", "Ge", "Ge", "Ge", "Ge", "Ge", "Ge", "Ge", "Ge", "Ge", "Ge", "Ge", "Ge", "Ge", "Ge", "Ge", "Ge", "Ni", "Ni", "Ni", "Hf", "Hf", "Hf", "Hf", "Hf", "Ni", "Ni", "Ni", "Ni", "Ni", "Si", "Si", "Si", "Si", "Si", "Si", "Si", "Si", "Si", "Si", "Ni", "Ni", "Ni", "Ni", "Ni", "Hf", "Hf", "Hf", "Hf", "Hf", "Ni", "Ni", "Ni", "Ni", "Ni", "Si", "Si", "Si", "Si", "Si", "Si", "Si", "Si", "Si", "Si", "Ni", "Ni", "Ni", "Ni", "Ni", "Hf", "Hf", "Hf", "Hf", "Hf", "Ni", "Ni", "Ni", "Ni", "Ni"], "cartesian_positions_angstrom": [[-4.959, -2.986, -15.347], [-9.34, 0.427, -15.302], [-3.763, 0.482, -15.289], [-8.161, 3.927, -15.291], [-2.528, 3.931, -15.25], [-3.37, 8.117, -14.476], [-7.015, -2.306, -14.454], [-4.587, 4.681, -14.434], [-5.818, 1.182, -14.426], [-8.197, -5.818, -14.344], [-1.955, -0.181, -14.085], [-5.165, 6.827, -14.059], [-6.341, 3.326, -14.031], [-0.729, 3.259, -13.984], [-7.56, -0.171, -13.94], [-5.836, -4.561, -13.328], [-4.783, -1.134, -13.278], [-9.078, 2.197, -13.26], [-2.278, 5.825, -13.195], [-3.588, 2.398, -13.192], [-7.781, -2.199, -12.28], [-3.827, 8.425, -12.29], [-5.183, 4.907, -12.269], [-6.372, 1.423, -12.227], [-2.569, 0.191, -11.853], [-7.269, 3.652, -11.818], [-8.033, -4.718, -11.766], [-5.796, 7.114, -11.801], [-8.147, -0.002, -11.492], [-1.899, 3.8, -11.346], [-2.304, 10.084, -11.013], [-5.987, -2.592, -10.94], [-3.588, 6.474, -10.908], [-4.899, 0.2, -10.883], [-5.062, 3.015, -10.848], [-8.053, -0.006, -8.829], [-1.974, 3.524, -8.774], [-6.015, -3.402, -8.613], [-2.058, 10.368, -8.597], [-5.919, 3.409, -8.563], [-4.092, 0.038, -8.55], [-3.963, 6.887, -8.534], [-8.014, 4.624, -7.892], [-2.019, 1.214, -7.833], [-8.046, -2.272, -7.808], [-1.962, 8.064, -7.774], [-3.981, -2.315, -7.791], [-6.121, 1.118, -7.737], [-3.947, 4.588, -7.734], [-8.027, -2.317, -5.325], [-2.007, 8.11, -5.325], [-6.02, 1.158, -5.325], [-8.027, 4.634, -5.325], [-2.007, 1.158, -5.325], [-4.013, 4.634, -5.325], [-4.013, -2.317, -5.325], [-6.02, -1.158, -4.506], [-8.027, 2.317, -4.506], [-4.013, 2.317, -4.506], [-6.02, 5.793, -4.506], [-8.027, -4.634, -4.506], [-2.007, 5.793, -4.506], [-2.007, -1.158, -4.506], [-6.02, -1.158, -2.048], [-8.027, 2.317, -2.048], [-4.013, 2.317, -2.048], [-6.02, 5.793, -2.048], [-8.027, -4.634, -2.048], [-2.007, 5.793, -2.048], [-2.007, -1.158, -2.048], [-4.013, 0.0, -1.229], [-6.02, 3.476, -1.229], [-2.007, 3.476, -1.229], [-4.013, 6.951, -1.229], [-6.02, -3.476, -1.229], [-8.027, 0.0, -1.229], [-2.007, 10.427, -1.229], [-4.013, 0.0, 1.229], [-6.02, 3.476, 1.229], [-2.007, 3.476, 1.229], [-4.013, 6.951, 1.229], [-6.02, -3.476, 1.229], [-8.027, 0.0, 1.229], [0.0, 0.0, 1.229], [-2.007, 1.158, 2.048], [-4.013, 4.634, 2.048], [-8.027, -2.317, 2.048], [-2.007, 8.11, 2.048], [-4.013, -2.317, 2.048], [-6.02, 1.158, 2.048], [-8.027, 4.634, 2.048], [-2.007, 1.158, 4.506], [-4.013, 4.634, 4.506], [-8.027, -2.317, 4.506], [-2.007, 8.11, 4.506], [-4.013, -2.317, 4.506], [-6.02, 1.158, 4.506], [-8.027, 4.634, 4.506], [-8.027, -4.634, 5.325], [-2.007, 5.793, 5.325], [-6.02, -1.158, 5.325], [-8.027, 2.317, 5.325], [-2.007, -1.158, 5.325], [-4.013, 2.317, 5.325], [-6.02, 5.793, 5.325], [-7.98, 2.274, 7.715], [-2.005, -1.187, 7.741], [-2.082, 5.789, 7.78], [-6.144, 5.822, 7.784], [-7.962, -4.586, 7.827], [-5.979, -1.177, 7.849], [-4.025, 2.374, 7.873], [-9.981, 3.427, 8.432], [-8.065, -0.048, 8.544], [-4.143, 6.938, 8.603], [-6.116, 3.524, 8.673], [-3.909, 0.035, 8.658], [-1.962, 3.498, 8.666], [-6.024, -3.405, 8.91], [-9.382, 3.097, 10.755], [-8.338, -0.419, 10.953], [-2.972, -0.068, 10.972], [-6.978, 3.846, 11.002], [-4.655, 6.953, 11.032], [-1.544, 3.773, 11.084], [-5.964, -2.835, 11.595], [-5.076, 0.914, 11.736], [-2.467, 7.848, 11.769], [-3.874, 4.628, 11.807], [-7.837, -5.032, 11.876], [-1.079, -0.236, 12.306], [-6.585, -0.668, 12.344], [-5.408, 3.034, 12.449], [-3.808, -1.49, 13.193], [-2.687, 2.05, 13.212], [-8.13, 2.011, 13.244], [-6.942, 5.511, 13.231], [-1.372, 5.534, 13.286], [-6.572, -2.456, 14.037], [-2.902, 8.048, 14.038], [-7.78, -5.889, 14.043], [-5.383, 1.028, 14.068], [-4.17, 4.52, 14.107], [-4.666, 6.682, 14.355], [-8.343, -3.763, 14.396], [-1.524, -0.274, 14.496], [-7.128, -0.317, 14.507], [-5.925, 3.18, 14.578], [-7.992, 3.919, 15.28], [-3.576, 0.413, 15.3], [-4.738, -3.059, 15.286], [-2.348, 3.891, 15.31], [-9.17, 0.442, 15.318], [-5.33, -0.924, 15.762], [-6.552, -4.362, 15.714], [-4.112, 2.557, 15.778], [-9.745, 2.59, 15.748], [-2.933, 6.057, 15.73], [-2.488, -1.909, 16.614], [-5.691, 5.086, 16.631], [-1.289, 1.593, 16.622], [-6.916, 1.579, 16.636], [-8.111, -1.903, 16.628], [-4.074, 0.599, 17.49], [-5.27, -2.874, 17.478], [-2.874, 4.085, 17.494], [-8.494, 4.096, 17.467], [-1.678, 7.562, 17.485], [-5.841, -0.736, 17.948], [-7.045, -4.196, 17.925], [-4.642, 2.744, 17.956], [-2.238, 9.706, 17.938], [-3.44, 6.224, 17.934], [-7.9, -0.021, 18.725], [-1.071, 3.462, 18.734], [-6.696, 3.474, 18.722], [-2.285, -0.031, 18.739], [-5.49, 6.938, 18.758], [-4.055, -1.357, 19.214], [-7.264, 5.615, 19.194], [-2.83, 2.114, 19.183], [-8.456, 2.129, 19.159], [-1.642, 5.602, 19.184], [-3.237, 8.08, 20.057], [-4.426, 4.618, 20.05], [-8.058, -5.785, 20.046], [-5.638, 1.14, 20.056], [-6.84, -2.318, 20.064], [-2.775, 0.139, 20.936], [-3.966, -3.321, 20.973], [-1.574, 3.625, 20.922], [-7.207, 3.651, 20.906], [-8.401, 0.163, 20.908]]}, "structure_relaxed_in_r2scan": {"lattice_angstrom": [[-2.007, 10.427, 0.0], [-8.027, -6.951, 0.0], [-2.003, -5.108, 36.667]], "species": ["Si", "Si", "Si", "Si", "Si", "Si", "Si", "Si", "Si", "Si", "Ni", "Ni", "Ni", "Ni", "Ni", "Hf", "Hf", "Hf", "Hf", "Hf", "Ni", "Ni", "Ni", "Ni", "Ge", "Ge", "Ge", "Ge", "Ge", "Ge", "Ge", "Ge", "Ge", "Ge", "Ge", "Ge", "Ge", "Ge", "Ge", "Ge", "Ge", "Ge", "Ge", "Ge", "Ge", "Ge", "Ge", "Ge", "Ge", "Ge", "Ge", "Ge", "Ge", "Ge", "Ge", "Ge", "Ge", "Ge", "Ge", "Ge", "Ge", "Ge", "Ge", "Ge", "Ge", "Ge", "Ge", "Ge", "Ge", "Ge", "Ge", "Ge", "Ge", "Ge", "Ge", "Ge", "Ge", "Ge", "Ge", "Ge", "Ge", "Ge", "Ge", "Ge", "Ge", "Ge", "Ge", "Ge", "Ge", "Ge", "Ge", "Ge", "Ge", "Ge", "Ge", "Ge", "Ge", "Ge", "Ge", "Ge", "Ge", "Ge", "Ge", "Ge", "Ge", "Ge", "Ge", "Ge", "Ge", "Ge", "Ge", "Ge", "Ge", "Ge", "Ge", "Ge", "Ge", "Ge", "Ge", "Ge", "Ge", "Ge", "Ge", "Ge", "Ge", "Ge", "Ge", "Ge", "Ge", "Ge", "Ni", "Ni", "Ni", "Hf", "Hf", "Hf", "Hf", "Hf", "Ni", "Ni", "Ni", "Ni", "Ni", "Si", "Si", "Si", "Si", "Si", "Si", "Si", "Si", "Si", "Si", "Ni", "Ni", "Ni", "Ni", "Ni", "Hf", "Hf", "Hf", "Hf", "Hf", "Ni", "Ni", "Ni", "Ni", "Ni", "Si", "Si", "Si", "Si", "Si", "Si", "Si", "Si", "Si", "Si", "Ni", "Ni", "Ni", "Ni", "Ni", "Hf", "Hf", "Hf", "Hf", "Hf", "Ni", "Ni", "Ni", "Ni", "Ni"], "cartesian_positions_angstrom": [[-4.978, -3.005, -15.342], [-9.365, 0.427, -15.297], [-3.782, 0.472, -15.284], [-8.178, 3.919, -15.305], [-2.548, 3.921, -15.254], [-3.409, 8.115, -14.455], [-7.047, -2.304, -14.445], [-4.615, 4.668, -14.441], [-5.854, 1.153, -14.418], [-8.22, -5.823, -14.387], [-1.988, -0.176, -14.073], [-5.204, 6.812, -14.046], [-6.369, 3.3, -14.035], [-0.751, 3.246, -13.988], [-7.63, -0.175, -13.876], [-5.859, -4.589, -13.336], [-4.786, -1.159, -13.267], [-9.1, 2.233, -13.265], [-2.318, 5.801, -13.194], [-3.615, 2.384, -13.197], [-7.786, -2.24, -12.273], [-3.788, 8.429, -12.269], [-5.209, 4.886, -12.28], [-6.39, 1.4, -12.22], [-2.589, 0.189, -11.834], [-7.248, 3.628, -11.828], [-8.074, -4.71, -11.776], [-5.777, 7.091, -11.784], [-8.087, -0.077, -11.423], [-1.94, 3.806, -11.288], [-2.299, 10.11, -11.004], [-5.964, -2.552, -10.923], [-3.562, 6.491, -10.888], [-4.917, 0.141, -10.865], [-5.045, 2.965, -10.834], [-8.044, 0.001, -8.802], [-1.966, 3.529, -8.749], [-6.002, -3.404, -8.607], [-2.038, 10.395, -8.597], [-5.9, 3.416, -8.557], [-4.074, 0.035, -8.544], [-3.948, 6.904, -8.524], [-7.995, 4.626, -7.895], [-2.008, 1.215, -7.837], [-8.028, -2.272, -7.808], [-1.952, 8.087, -7.769], [-3.972, -2.317, -7.793], [-6.094, 1.125, -7.737], [-3.94, 4.602, -7.727], [-8.027, -2.317, -5.325], [-2.007, 8.11, -5.325], [-6.02, 1.158, -5.325], [-8.027, 4.634, -5.325], [-2.007, 1.158, -5.325], [-4.013, 4.634, -5.325], [-4.013, -2.317, -5.325], [-6.02, -1.158, -4.506], [-8.027, 2.317, -4.506], [-4.013, 2.317, -4.506], [-6.02, 5.793, -4.506], [-8.027, -4.634, -4.506], [-2.007, 5.793, -4.506], [-2.007, -1.158, -4.506], [-6.02, -1.158, -2.048], [-8.027, 2.317, -2.048], [-4.013, 2.317, -2.048], [-6.02, 5.793, -2.048], [-8.027, -4.634, -2.048], [-2.007, 5.793, -2.048], [-2.007, -1.158, -2.048], [-4.013, 0.0, -1.229], [-6.02, 3.476, -1.229], [-2.007, 3.476, -1.229], [-4.013, 6.951, -1.229], [-6.02, -3.476, -1.229], [-8.027, 0.0, -1.229], [-2.007, 10.427, -1.229], [-4.013, 0.0, 1.229], [-6.02, 3.476, 1.229], [-2.007, 3.476, 1.229], [-4.013, 6.951, 1.229], [-6.02, -3.476, 1.229], [-8.027, 0.0, 1.229], [0.0, 0.0, 1.229], [-2.007, 1.158, 2.048], [-4.013, 4.634, 2.048], [-8.027, -2.317, 2.048], [-2.007, 8.11, 2.048], [-4.013, -2.317, 2.048], [-6.02, 1.158, 2.048], [-8.027, 4.634, 2.048], [-2.007, 1.158, 4.506], [-4.013, 4.634, 4.506], [-8.027, -2.317, 4.506], [-2.007, 8.11, 4.506], [-4.013, -2.317, 4.506], [-6.02, 1.158, 4.506], [-8.027, 4.634, 4.506], [-8.027, -4.634, 5.325], [-2.007, 5.793, 5.325], [-6.02, -1.158, 5.325], [-8.027, 2.317, 5.325], [-2.007, -1.158, 5.325], [-4.013, 2.317, 5.325], [-6.02, 5.793, 5.325], [-7.986, 2.282, 7.715], [-2.013, -1.191, 7.733], [-2.08, 5.797, 7.772], [-6.131, 5.831, 7.785], [-7.974, -4.591, 7.84], [-5.986, -1.153, 7.845], [-4.037, 2.375, 7.875], [-9.99, 3.421, 8.416], [-8.072, -0.033, 8.542], [-4.125, 6.941, 8.608], [-6.118, 3.533, 8.668], [-3.911, 0.039, 8.631], [-1.972, 3.505, 8.638], [-6.024, -3.384, 8.879], [-9.375, 3.07, 10.729], [-8.35, -0.41, 10.945], [-3.024, -0.144, 10.953], [-6.986, 3.87, 10.989], [-4.636, 6.963, 11.056], [-1.551, 3.836, 11.046], [-5.98, -2.904, 11.524], [-5.108, 0.905, 11.734], [-2.452, 7.908, 11.765], [-3.891, 4.615, 11.793], [-7.878, -4.982, 11.892], [-1.096, -0.142, 12.251], [-6.587, -0.707, 12.33], [-5.416, 3.027, 12.439], [-3.808, -1.503, 13.204], [-2.736, 2.087, 13.219], [-8.107, 2.007, 13.232], [-6.886, 5.488, 13.25], [-1.39, 5.537, 13.297], [-6.541, -2.484, 13.992], [-2.887, 8.042, 14.034], [-7.766, -5.885, 14.031], [-5.378, 1.013, 14.066], [-4.159, 4.512, 14.091], [-4.654, 6.678, 14.387], [-8.346, -3.759, 14.411], [-1.512, -0.272, 14.451], [-7.122, -0.334, 14.491], [-5.905, 3.164, 14.57], [-7.984, 3.908, 15.273], [-3.57, 0.407, 15.288], [-4.74, -3.066, 15.297], [-2.357, 3.897, 15.319], [-9.161, 0.447, 15.321], [-5.336, -0.926, 15.759], [-6.552, -4.362, 15.708], [-4.116, 2.553, 15.787], [-9.759, 2.598, 15.742], [-2.926, 6.06, 15.742], [-2.479, -1.898, 16.603], [-5.691, 5.073, 16.603], [-1.293, 1.584, 16.605], [-6.902, 1.576, 16.63], [-8.1, -1.907, 16.61], [-4.062, 0.594, 17.481], [-5.275, -2.876, 17.473], [-2.874, 4.077, 17.492], [-8.484, 4.092, 17.455], [-1.665, 7.567, 17.483], [-5.83, -0.739, 17.947], [-7.041, -4.207, 17.922], [-4.634, 2.733, 17.963], [-2.229, 9.709, 17.937], [-3.437, 6.224, 17.933], [-7.902, -0.023, 18.74], [-1.079, 3.459, 18.738], [-6.701, 3.472, 18.731], [-2.292, -0.028, 18.75], [-5.503, 6.934, 18.755], [-4.06, -1.359, 19.227], [-7.274, 5.607, 19.211], [-2.834, 2.115, 19.198], [-8.46, 2.125, 19.169], [-1.644, 5.599, 19.18], [-3.234, 8.072, 20.057], [-4.435, 4.614, 20.083], [-8.059, -5.795, 20.065], [-5.642, 1.146, 20.089], [-6.849, -2.33, 20.081], [-2.768, 0.136, 20.952], [-3.968, -3.333, 20.968], [-1.566, 3.61, 20.929], [-7.211, 3.63, 20.916], [-8.401, 0.142, 20.921]]}}], "notes_on_the_results": {"notes": ["at hole barriers under 0.02 eV the Fermi level is inside r²SCAN's own valence band, whose holes may hold the barrier up", "the search could add or remove atoms at the chemical potentials given, as if from a reservoir, and the interface energy includes what that gained; had the two crystals been their only source, with pure elements left over, the same cells would give 1.77 J/m², or less if those elements reacted in turn"]}, "run_times": ["structure search with the learned potential PET-MAD, 5 runs (147 to 238 atoms): 692 to 1,025 s each on 16 vCPUs (AMD EPYC, Intel Xeon).", "r²SCAN relaxation in our DFT code, 2 runs (193 to 197 atoms): 320 to 361 s each on 16 vCPUs (AMD EPYC).", "r²SCAN single point in our DFT code (197 atoms): 1,182 s on 60 vCPUs (AMD EPYC).", "r²SCAN single point in our DFT code (193 atoms): 269 s on 60 vCPUs (AMD EPYC)."]}